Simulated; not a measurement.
{"formula": "Pd6InO8", "space_group": "Fm-3m", "property": "relaxed structure and formation energy", "method": {"name": "r²SCAN", "program": "dft", "known_error": "On oxides and halides in our tests, it missed measured formation enthalpies by 0.07 eV per atom and volumes by 1% on average. Its competing phases and elements may have used any of our builds. Put on one zero, their energies agreed within 0.13 meV per atom in nine of ten, but about one magnetic run in fifty ended in another state."}, "notes": ["A learned potential took the relaxation's first steps, and DFT finished it. No distortion of lower symmetry was looked for, except any that an order of spins or orbitals brings, so the crystal may be unstable against one.", "The hull is built from a list of measured and predicted phases of these elements, in the same method. Most of those were relaxed by a learned potential and then loosely by DFT, which in a few left the potential's cell as it was.", "In our tests the cohesive energies of 22 transition metals missed by 0.4 eV per atom on average, and a compound carries its elements' errors in proportion.", "The states at the Fermi level are averaged over about 0.1 eV.", "The formation energy is relative to fcc Pd (ferromagnetic in r²SCAN, unlike the real metal; the moments lower that metal by about 10 meV per Pd atom), tetragonal In and O₂ molecules.", "Our list of phases has no other structure of this formula, so none was compared."], "values": {"formation_energy_eV_per_atom": -0.805, "energy_above_hull_meV_per_atom": 0, "cohesive_energy_eV_per_atom": 4.12, "band_gap_eV": 0.0, "states_at_fermi_level_per_eV_per_atom": 0.44, "unenhanced_sommerfeld_coefficient_mJ_per_K2_per_mol_of_atoms": 1.03, "density_g_per_cm3": 6.79, "volume_Å3_per_atom": 14.38, "magnetic_order": "none", "dimensions_of_bonding": 3, "is_polar": false, "nearest_neighbours_Å": {"Pd–O": 2.0, "In–O": 2.28}, "neighbours": {"Pd": "4 O at 2.00 Å [PdO₄ square, angles 82 to 98°]", "In": "8 O at 2.28 Å [InO₈ cube]", "O": "3 Pd at 2.00 Å and 1 In at 2.28 Å"}, "shortest_distances_of_other_pairs_Å": {"Pd–Pd": 3.37, "Pd–In": 3.37}, "lowest_mixture_of_other_formulas": [{"formula": "PdO", "space_group": "P4_2/mmc", "share_of_atoms": 0.733, "formation_energy_eV_per_atom": -0.586, "structure_is_from": "the Materials Project"}, {"formula": "Pd2In2O7", "space_group": "Fd-3m", "share_of_atoms": 0.183, "formation_energy_eV_per_atom": -1.183, "structure_is_from": "Alexandria"}, {"formula": "In2O3", "space_group": "Ia-3", "share_of_atoms": 0.083, "formation_energy_eV_per_atom": -1.851, "structure_is_from": "the Materials Project"}], "energy_above_that_mixture_meV_per_atom": -5}, "structure": {"cell": {"a": 9.519}, "sites": [["Pd", "24d", 0, 0.25, 0.25], ["In", "4a", 0, 0, 0], ["O", "32f", 0.1383, 0.1383, 0.1383]], "relaxed_in": "r²SCAN", "before_relaxation": {"source": "a guess, made by putting other elements into another crystal's structure, and relaxing or resizing it with learned potentials", "space_group": "Fm-3m", "cell": {"a": 9.509}, "sites": [["Pd", "24d", 0, 0.25, 0.25], ["In", "4a", 0, 0, 0], ["O", "32f", 0.1386, 0.1386, 0.1386]]}}, "notes_on_the_results": {"notes": ["Through its 4 O, Pd shares edges with 2 In, and corners with 8 Pd (Pd–O–Pd 115°). Through its 8 O, In shares edges with 12 Pd.", "The relaxed crystal is itself among the listed phases, one built by analogy with a form of TlPd₆O₈.", "No lower state came from starting with parallel or opposed spins.", "Its Fermi level lies about 0.3 eV below a gap of about 1.2 eV, with 1 hole between them for every 15 atoms."]}, "run_times": {"relaxation_and_ground_state": ["The learned potential PET-MAD, first guess at the structure, which DFT may not use (15 atoms): 11 s on 4 vCPUs (Intel Xeon).", "r²SCAN single point, 8 runs (15 atoms): from 7 s (128 k-points, light settings) to 19 s (5×5×5 k-mesh, spin-polarised, light settings) on 4 vCPUs (AMD EPYC), summing to 1.7 min.", "r²SCAN single point, 3 runs (30 atoms, 64 k-points, spin-polarised, light settings): 14 to 16 s each on 16 vCPUs (AMD EPYC), summing to 44 s.", "r²SCAN relaxation (15 atoms, 6×6×6 k-mesh, 4 steps): 8 s on 16 vCPUs (AMD EPYC).", "r²SCAN single point with band energies (15 atoms, 6×6×6 k-mesh, bands at 45 k-points): 17 s on 4 vCPUs (AMD EPYC).", "Together these used 22 vCPU-minutes."]}}